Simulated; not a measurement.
{"subject": "Diffusion of one Ge adatom on bare anatase TiO₂(101)", "series": ["Adatoms on bare anatase TiO₂(101), in which the adatom changes", "Ge adatoms on bare faces of compounds and semiconductors, in which the substrate changes"], "substrate": "The cell has Ti₄₈O₉₆ and one adatom, in 11.33 × 10.25 Å at 90°, and is 28.3 Å high. The slab was cut from the bulk crystal, with 4 corrugated layers, of which the lowest is held. Its back is bare. Its lattice constants are r²SCAN+rVV10's. The clean slab was relaxed in each semilocal method, also from one random shake, which found nothing lower by over 0.02 eV.", "method": {"r²SCAN+rVV10": "Plane-wave PAW in the DFT code, with a cutoff of 570 eV (the middle of a smooth one), 2 × 2 k-points shifted off Γ, Gaussian smearing of 0.01 eV extrapolated to zero, and a dipole correction. Spin is collinear, with a free moment. Each site and saddle is converged to 0.03 eV/Å on DFT's own forces, and each saddle's DFT curvature along its path is negative or nearly zero, unless a doubt says otherwise. Forces had an SCF tolerance of 1e-6 eV an atom, which is looser than the default. Each energy had the default, and the program's search for lower electronic states.", "rev-vdW-DF2": "Converged in the same way in the same cell, with a cutoff of 510 eV. Its points began at r²SCAN+rVV10's, and it had no search of its own for other sites or paths.", "PBEsol": "Converged in the same way in the same cell, with a cutoff of 510 eV. Its points began at r²SCAN+rVV10's, and it had no search of its own for other sites or paths.", "HSE06+D3(BJ)": "Single points on r²SCAN+rVV10's structures, at 510 eV, with the search for lower electronic states. D3 has its published weights, under which its coefficients can jump along a path, so the barriers are HSE06's without it. Only each route's highest saddle was repeated.", "search": "The learned potential PET-MAD-S v1.6.0, corrected to this case's 246 r²SCAN+rVV10 points, proposed the structures. From 14 unlike places it found 7 sites and traced 19 paths between sites. Exchange with the surface's atoms isn't covered. Every energy here is DFT's, but which sites a saddle joins, and the stability of each point in other directions, rest on that corrected potential. Routes that stop at a minimum beneath the surface weren't sought.", "left_out": "The energies have no zero-point or thermal part, and no spin–orbit coupling. The cell is neutral, and the surface has no defects but those named."}, "known_errors": ["Against 87 measured barriers on flat faces, mostly of metals, r²SCAN+rVV10's median error is 26% (0.08 eV), more often too high than too low, which misses our mark of 20%. Between cases that share an adatom or a substrate and differ by over 0.1 eV, it has the right order in 169 of 186 pairs, with a mean error of 47% of the mean difference. The measurements have errors too, and those of different laboratories sometimes differ severalfold. Only 9 of them aren't on metals (Ge(001), Si(001), TiO2(110), graphene), and there the median error is 31% (0.09 eV), or 26% in PBEsol.", "Against 26 measured adsorption energies of metal atoms, nearly all on metals, r²SCAN+rVV10's median error is 26% (0.53 eV; always guessing the measured median gives 15%), and it binds too strongly in 21. That misses our mark of 10%.", "A harder search from other starts, begun on another potential, was made for 19 random cases of this sort (4 slower ones, on the less symmetric faces above all, had not ended, and may do worse). It changed 1 of 18 barriers by over 0.03 eV (+0.12 eV), and 3 more had a value in only one of the searches. Rearranged structures are only met by chance, and it met one over 0.1 eV below the usual search's lowest in 4 of those cases. In one its lowest site was 0.1 eV (3%) lower.", "Thicker or wider slabs of this sort weren't tried with an adatom."], "meanings": "An adsorption energy is from the clean slab and the free atom, and is negative where the atom binds. A barrier for hopping is the highest saddle on the lowest route that was found from the adatom's lowest site to a copy of it, less that site's energy. A structure counts as rearranged, and not as a site, if an atom of the slab has left its place, or if the adatom lies over 2 Å below where it would touch the slab from above (by covalent radii).", "doubts": ["Some of these results are doubtful; see the notes after them."], "energies_eV": {"barrier for hopping, in any other direction": {"r²SCAN+rVV10": 1.336, "rev-vdW-DF2": 1.344, "PBEsol": 1.499, "HSE06": 0.741}, "adsorption energy": {"r²SCAN+rVV10": -3.014, "rev-vdW-DF2": -3.103, "PBEsol": -3.409, "HSE06+D3(BJ)": -2.43}}, "not_found": ["r²SCAN+rVV10 has no barrier for hopping in the easiest direction, as it didn't converge on a saddle at the top of the path."], "agreement_between_methods": ["The adsorption energy spans 0.979 eV among these 4 methods, or 33% of their mean size.", "They agree on the sign of each energy that more than one of them gives."], "rates_per_second": {"about": "At 25, 100, 250 and 400 °C, for crossing one copy of that saddle from the site that its barrier counts from, by transition-state theory with no tunnelling or recrossing. Every method takes r²SCAN+rVV10's prefactors, which treat the adatom alone, on a held slab, as a quantum harmonic oscillator. The prefactors haven't been checked against measurements, and an error of 0.1 eV in a barrier changes a rate 49-fold at 25 °C and 5.6-fold at 400 °C.", "hopping, in any other direction": {"prefactor": "1.2e13, 1.1e13, 1.1e13, 1.1e13 (from vibrations of 4.7, 6.5 and 7.5 THz at the site, and 3.0 and 7.0 THz across the saddle)", "r²SCAN+rVV10": "3.0e-10, 1.0e-5, 1.5e0, 1.1e3", "rev-vdW-DF2": "2.2e-10, 8.0e-6, 1.3e0, 9.6e2", "PBEsol": "5.3e-13, 6.5e-8, 4.0e-2, 6.6e1", "HSE06": "3.5e0, 1.1e3, 8.1e5, 3.1e7", "fastest_over_slowest": "6.5e12, 1.7e10, 2.0e7, 4.7e5"}}, "routes_in_r²SCAN+rVV10": {"barrier for hopping, in any other direction": "The route runs across [010]. On the corrected potential the route has 6 moves, of 0.6, 0.9, 1.1, 1.4, 1.2 and 2.2 Å, and advances by (-1.9, -5.1) Å."}, "sites_and_saddles_in_r²SCAN+rVV10": {"lowest site": {"nearest_neighbours_A": "2 O at 1.92, 1 O at 2.01, 2 Ti at 3.08, 1 O at 3.23, 1 Ti at 3.27", "height_over_the_clean_slab's_outermost_atom_A": 0.76, "most_displaced_atom_of_the_slab": "O, by 0.32 Å", "adatom's_Bader_charge_e": 1.34, "adatom's_Hirshfeld_moment_muB": 0.0, "highest_filled_and_lowest_empty_level_at_the_sampled_k_points_from_the_vacuum_eV": {"r²SCAN+rVV10": [-4.37, -4.2], "HSE06+D3(BJ)": [-4.14, -3.78]}, "atoms_around_the_adatom_A": "Ge 0.00 0.00 0.00; O 1.60 -0.82 -0.67; O -1.60 -0.82 -0.67; O 0.00 0.75 -1.86; Ti -1.95 0.49 -2.33; Ti 1.95 0.49 -2.33; O 0.00 -2.87 -1.47; Ti 0.00 2.84 -1.62; O 1.89 2.28 -1.47; O -1.89 2.28 -1.47; Ti -1.91 -2.40 -1.66; Ti 1.91 -2.40 -1.66; O -1.96 -1.38 -3.12; O 1.96 -1.38 -3.12"}, "saddle of the hop in another direction": {"energy_over_the_lowest_site_eV": 1.336, "nearest_neighbours_A": "1 O at 1.91, 1 O at 2.57, 1 Ti at 2.59, 1 Ti at 2.97", "height_over_the_clean_slab's_outermost_atom_A": 1.11, "most_displaced_atom_of_the_slab": "Ti, by 0.19 Å", "adatom's_Bader_charge_e": 0.55, "adatom's_Hirshfeld_moment_muB": 0.0, "highest_filled_and_lowest_empty_level_at_the_sampled_k_points_from_the_vacuum_eV": {"r²SCAN+rVV10": [-5.12, -4.5], "HSE06+D3(BJ)": [-5.35, -4.12]}, "adatom's_rough_share_of_the_motion_along_the_path": 0.74, "atoms_around_the_adatom_A": "Ge 0.00 0.00 0.00; O 0.32 -0.21 -1.87; O -1.50 1.81 -1.04; Ti -1.74 0.13 -1.91; Ti 2.26 0.24 -1.91; O 2.27 1.87 -1.09; Ti 0.31 -2.17 -2.63; O -1.59 -1.75 -2.51; O 0.31 -3.28 -1.14; O 2.18 -1.74 -2.50; O -3.55 -0.35 -1.71; O -1.55 1.20 -3.44; Ti -1.52 2.94 -2.48"}, "other site 1": {"energy_over_the_lowest_site_eV": 0.298, "nearest_neighbours_A": "2 O at 1.92, 1 O at 2.06, 2 Ti at 2.97", "height_over_the_clean_slab's_outermost_atom_A": 0.99, "most_displaced_atom_of_the_slab": "O, by 0.34 Å", "adatom's_Bader_charge_e": 1.35, "adatom's_Hirshfeld_moment_muB": 0.0, "highest_filled_and_lowest_empty_level_at_the_sampled_k_points_from_the_vacuum_eV": {"r²SCAN+rVV10": [-4.3, -4.12]}, "atoms_around_the_adatom_A": "Ge 0.00 0.00 0.00; O -1.58 0.54 -0.94; O 1.58 0.54 -0.94; O 0.00 -1.47 -1.44; Ti -1.98 -1.03 -1.95; Ti 1.98 -1.03 -1.95; O 0.00 2.18 -2.40; Ti 1.88 1.87 -2.55; Ti -1.88 1.87 -2.55; O 1.97 -0.02 -3.39; O -1.96 -0.02 -3.39; Ti 0.00 -3.37 -2.41"}, "other site 2": {"energy_over_the_lowest_site_eV": 0.885, "nearest_neighbours_A": "1 O at 1.90, 1 O at 2.06, 1 Ti at 2.94, 2 O at 3.26, 2 Ti at 3.38", "height_over_the_clean_slab's_outermost_atom_A": 1.22, "most_displaced_atom_of_the_slab": "Ti, by 0.28 Å", "adatom's_Bader_charge_e": 0.83, "adatom's_Hirshfeld_moment_muB": 0.58, "cell's_moment_muB": 2.0, "highest_filled_and_lowest_empty_level_at_the_sampled_k_points_from_the_vacuum_eV": {"r²SCAN+rVV10": [-4.47, -4.37]}, "atoms_around_the_adatom_A": "Ge 0.00 0.00 0.00; O 0.00 -1.50 -1.16; O 0.00 1.26 -1.63; Ti 0.00 -0.42 -2.91; O 1.86 -0.03 -2.68; O -1.86 -0.03 -2.68; Ti 1.93 1.91 -2.02; Ti -1.93 1.91 -2.02; Ti 0.00 -3.20 -2.07; O 1.87 3.52 -1.18; O -1.87 3.52 -1.18"}, "stationary point that is probably a saddle": {"energy_over_the_lowest_site_eV": 1.266, "nearest_neighbours_A": "1 O at 1.90, 2 Ti at 2.81, 1 O at 2.90, 1 Ti at 3.12", "height_over_the_clean_slab's_outermost_atom_A": 1.09, "most_displaced_atom_of_the_slab": "Ti, by 0.19 Å", "adatom's_Bader_charge_e": 0.48, "adatom's_Hirshfeld_moment_muB": 0.0, "highest_filled_and_lowest_empty_level_at_the_sampled_k_points_from_the_vacuum_eV": {"r²SCAN+rVV10": [-5.3, -4.52]}, "atoms_around_the_adatom_A": "Ge 0.00 0.00 0.00; O 0.00 0.34 -1.87; Ti 1.99 0.74 -1.84; Ti -1.99 0.74 -1.84; O 0.00 -2.67 -1.13; Ti 0.00 -1.61 -2.68; O 1.91 2.39 -1.02; O -1.92 2.39 -1.02; O 1.88 -1.18 -2.51; O -1.88 -1.18 -2.51; O 3.81 0.21 -1.69; O -3.82 0.21 -1.69"}}, "clean_surface": {"band_edges_on_a_Γ_centred_2x2_mesh_from_the_vacuum_eV": {"r²SCAN+rVV10": [-7.74, -4.99], "HSE06+D3(BJ)": [-8.47, -4.58]}, "the_same_at_the_k_points_of_the_adatom's_runs,_which_can_miss_the_edges": {"r²SCAN+rVV10": [-7.77, -4.86], "HSE06+D3(BJ)": [-8.5, -4.44]}}, "free_atom": {"moment_muB": {"r²SCAN+rVV10": 2.0, "rev-vdW-DF2": 2.0, "PBEsol": 2.0, "HSE06+D3(BJ)": 2.0}}, "notes_on_the_results": {"doubts": ["The search in r²SCAN+rVV10 ended with a site or path that DFT hadn't converged and that might change a barrier.", "For the other site 1, the program warned in r²SCAN+rVV10 that it couldn't confirm the electronic state as the lowest.", "For the lowest site, the program warned in HSE06+D3(BJ) that the gap may close between the k-points.", "For the lowest site, the program warned in HSE06+D3(BJ) that it couldn't confirm the electronic state as the lowest."]}, "run_times": ["r²SCAN+rVV10 relaxation of a clean slab (144 atoms): 575 s on 16 vCPUs (Intel Xeon).", "search for sites and paths on the learned potential PET-MAD-S v1.6.0 (145 atoms): 1,584 s on 16 vCPUs (Intel Xeon).", "r²SCAN+rVV10 single points that steer the search in the DFT code, 12 runs (145 atoms): 357 to 3,771 s each on 16 vCPUs (AMD EPYC, AMD EPYC 9755, Intel Xeon, Intel Xeon 6975P-C).", "search for sites and paths on the learned potential PET-MAD-S v1.6.0, corrected to the DFT points so far, 12 runs (145 atoms): 1,331 to 14,730 s each on 16 vCPUs (AMD EPYC, Intel Xeon).", "r²SCAN+rVV10 points that settle a minimum, and its search for lower states, in the DFT code, 2 runs (145 atoms): 1,483 to 1,617 s each on 16 vCPUs (AMD EPYC).", "r²SCAN+rVV10 points that settle a saddle, and its search for lower states, in the DFT code, 2 runs (145 atoms): 974 to 3,039 s each on 16 vCPUs (Intel Xeon).", "r²SCAN+rVV10 points that settle a minimum, and its search for lower states, in the DFT code, 5 runs (145 atoms): 55 to 205 s each on one H100.", "r²SCAN+rVV10 points that settle a saddle, and its search for lower states, in the DFT code, 19 runs (145 atoms): 65 to 473 s each on one H100.", "r²SCAN+rVV10 single points that steer the search in the DFT code, 4 runs (145 atoms): 22 to 35 s each on one H100.", "r²SCAN+rVV10 single point of a clean slab, with the search for lower states, in the DFT code (144 atoms): 631 s on 16 vCPUs (Intel Xeon).", "r²SCAN+rVV10 states of a free atom in the DFT code (1 atoms): 449 s on 8 vCPUs (Intel Xeon).", "r²SCAN+rVV10 single point of a clean slab, for its band edges, in the DFT code (144 atoms): 10 s on one H200.", "r²SCAN+rVV10 single points for the adatom's vibrations in the DFT code, 2 runs (145 atoms): 24 to 37 s each on one H100.", "rev-vdW-DF2 relaxation of a clean slab, 2 runs (144 atoms): 95 to 493 s each on 16 vCPUs (AMD EPYC 9755, Intel Xeon).", "rev-vdW-DF2 single point of a clean slab, with the search for lower states, in the DFT code (144 atoms): 409 s on 16 vCPUs (Intel Xeon).", "rev-vdW-DF2 states of a free atom in the DFT code (1 atoms): 90 s on 8 vCPUs (AMD EPYC).", "rev-vdW-DF2 points that settle a saddle, and its search for lower states, in the DFT code, 2 runs (145 atoms): 58 to 101 s each on one H100.", "rev-vdW-DF2 points that settle a minimum, and its search for lower states, in the DFT code (145 atoms): 49 s on one H100.", "PBEsol relaxation of a clean slab, 2 runs (144 atoms): 51 to 389 s each on 16 vCPUs (AMD EPYC 9755).", "PBEsol single point of a clean slab, with the search for lower states, in the DFT code (144 atoms): 182 s on 16 vCPUs (Intel Xeon 6975P-C).", "PBEsol states of a free atom in the DFT code (1 atoms): 46 s on 8 vCPUs (AMD EPYC).", "PBEsol points that settle a saddle, and its search for lower states, in the DFT code, 2 runs (145 atoms): 59 to 62 s each on one H100.", "PBEsol points that settle a minimum, and its search for lower states, in the DFT code (145 atoms): 50 s on one H100.", "HSE06+D3(BJ) single point of a clean slab, with the search for lower states, in the DFT code (144 atoms): 79 s on one H100.", "HSE06+D3(BJ) states of a free atom in the DFT code (1 atoms): 131 s on 8 vCPUs (Intel Xeon).", "HSE06+D3(BJ) single point of a clean slab, for its band edges, in the DFT code (144 atoms): 15 s on one H100.", "HSE06+D3(BJ) single points, with the search for lower states, in the DFT code (145 atoms): 255 s on one H100."]}